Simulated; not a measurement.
{"formula": "SrSbS3", "space_group": "C2/m", "property": "electric field gradients and quadrupole couplings", "method": {"name": "r²SCAN+rVV10", "program": "dft", "known_error": "In our tests on 74 crystals, 83 quadrupole couplings of various elements lay typically 10% from the measured ones, and within 25% four times in five, though small ones can be far off."}, "notes": ["The gradients are for atoms at rest. Vzz is the tensor's principal value of largest size. A coupling is the size of eQVzz/h, for the isotope's tabulated quadrupole moment Q (Stone, IAEA, INDC(NDS)-0833, 2021). A site's number counts its element's sites in the structure's order.", "Spin–orbit coupling is left out, which can move the gradients at and beside Sb. In our tests it moved some heavy elements' by next to nothing, and Bi's in Bi₂Se₃ by over half.", "The remaining notes are on the crystal's structure and ground state.", "Without spin–orbit coupling, a narrow gap in r²SCAN+rVV10 of a compound of Sb, Te, Hg or Tl can be too wide as well as too narrow."], "caution": "Some of these results are doubtful; see the notes after them.", "structure": {"cell": {"a": 14.669, "b": 5.394, "c": 7.348, "beta": 112.32}, "sites": [["Sr", "4i", 0.1149, 0, 0.3232], ["Sb", "4i", 0.341, 0, 0.106], ["S", "4i", 0.1359, 0, 0.9162], ["S", "4i", 0.3333, 0, 0.4289], ["S", "4i", 0.4643, 0, 0.8454]], "relaxed_in": "r²SCAN+rVV10", "starting_structure": "a calculated one from the Alexandria database"}, "values": {"sites": {"Sr": {"Vzz_1e21_V_per_m2": 4.82, "asymmetry": 0.94, "isotope": "87Sr", "quadrupole_coupling_size_MHz": 35.6, "highest_NQR_line_MHz": 5.48}, "Sb": {"Vzz_1e21_V_per_m2": -19.1, "asymmetry": 0.43, "Vzz_axis": "along c (towards a neighbouring S)", "isotope": "121Sb", "quadrupole_coupling_size_MHz": 250, "highest_NQR_line_MHz": 72.6}, "S1": {"Vzz_1e21_V_per_m2": -9.53, "asymmetry": 0.84, "isotope": "33S", "quadrupole_coupling_size_MHz": 16.0, "highest_NQR_line_MHz": 8.89}, "S2": {"Vzz_1e21_V_per_m2": 12.4, "asymmetry": 0.04, "isotope": "33S", "quadrupole_coupling_size_MHz": 20.8, "highest_NQR_line_MHz": 10.4}, "S3": {"Vzz_1e21_V_per_m2": 22.3, "asymmetry": 0.59, "isotope": "33S", "quadrupole_coupling_size_MHz": 37.4, "highest_NQR_line_MHz": 19.7}}}, "ground_state": {"method": "r²SCAN+rVV10", "program": "dft", "energy_above_hull_meV_per_atom": 155, "magnetic_order": "none"}, "notes_on_the_results": {"notes": ["By Löwdin's projections, Sb's p orbital along the axis of Vzz holds 0.83 electrons, and the two across it 0.76 each on average. These counts move charge from anions to cations, so they compare only between sites with like neighbours, and to about 0.03 electron. In our tests an imbalance of under 0.2 electron followed the gradient poorly.", "Where the asymmetry is near 1, Vzz's sign and axis say little."]}, "run_times": {"this_property": ["r²SCAN+rVV10 single point with electric field gradients (10 atoms, 147 k-points): 12 s on 16 vCPUs (Intel Xeon).", "r²SCAN+rVV10 single point (10 atoms, 147 k-points): 9 s on 16 vCPUs (Intel Xeon).", "Together these used 5.6 vCPU-minutes."]}}